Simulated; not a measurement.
{"material": "ZnO with Mg on 25% of the cation sites, with the dopants filling adjacent basal planes in turn, stress-free", "wanted": "its permittivity, stiffness and piezoelectric constants", "series": ["ZnO with 12 Mg on cation sites, in a cell of 48 formula units, stress-free: the dopants' arrangement changes", "ZnO with n Mg on cation sites, in a cell of 48 formula units, with the dopants filling adjacent basal planes in turn, stress-free: the number n changes"], "method": "Plane-wave PAW DFT in our DFT code, at 0 K, in a neutral periodic cell of 48 formula units, Zn36Mg12O48, with a smooth cutoff centred at 570 eV (510 in HSE06). Structures were searched with the learned potential PET-MAD, and relaxed on the forces of r²SCAN+rVV10. The cell's a and c are relaxed, and it keeps its hexagonal shape. Values in r²SCAN, PBEsol, LDA and HSE06 are each relaxed again in that functional, on its own lattice. Gaps are between the last filled and the first empty level on four k-points that include Γ, after a search for lower electronic states. Optical permittivities and Born charges are by perturbation theory, on k-points that our DFT code refines. The ions' harmonic response, the stiffness and the Berry phases are by finite differences on a shifted 2×2×2 k-mesh, and in HSE06 on those four points.", "definitions": "Permittivities are relative and at fixed strain, stiffnesses are at fixed field, and piezoelectric constants are the proper ones. All are those of one domain, with no part from moving walls, hopping defects or a change of phase. Axis 3 is c, from a cation to the anion that it bonds along c, and the tensors are averaged about it. d33f = e33/C33 and e31f = e31 − e33·C13/C33 are a clamped film's, kt² = e33²/(e33² + ε₀·ε33·C33), and the sound speed is the longitudinal one at open circuit. The effective polar frequency is that at which one vibration with all the Born charges' strength would give the ions' part of the permittivity. The shifts are means along axis 3, for a field or a strain along it, and linearity is tested only there. Coordinations are Hoppe's effective ones.", "known_errors": ["Mean errors of r²SCAN+rVV10 against measurements at room temperature, with marks that were set beforehand: undoped wurtzites' stiffness, 5% on 15 values (mark 10%); undoped wurtzites' piezoelectric constants, 17% on 6 values (mark 20%); undoped wurtzites' static permittivity, 8% on 5 values (mark 15%); d33 in wurtzite alloys other than AlScN, 57% on 4 values (mark 30%), which misses; their gain in d33, 37% on 6 changes with doping (mark 50%); wurtzites' optical permittivity, 12% on 11 values (mark 10%) and 37% on 5 changes with doping (mark 50%), which misses.", "For ZnO and its alloys alone, the sizes were off by these amounts: static permittivity +12 to +18% (2 values); constants e +9 to +43% (3 values); constants d +71 to +122% (2 values); stiffness −19 to +14% (5 values); optical permittivity +13 to +20% (7 values).", "Most alloys' measured values are films' or resonators', and laboratories differ by up to about half, so that error may not all be the method's. Strained films, GaN's piezoelectric constants and hosts other than AlN, GaN and ZnO weren't checked against measurements.", "Against denser k-meshes, in three alloys, the semilocal permittivities, stiffnesses and e33 moved by 0.2% at most, and the shears' e by under 2%.", "In 8 polar cells VASP, along our DFT code's patterns of shifts, differed on average by 12.6% in the ions' part of ε33, 1.2% in e33 and 0.3% in C33.", "In 12 nitride alloys, the standard deviation between two or three quasi-random arrangements was 0 to 8% in e33, 1 to 12% in d33f and 0 to 5% in ε33."], "phases": {"wurtzite": {"static_permittivity_33": {"r²SCAN+rVV10": 8.32, "r²SCAN": 8.42, "PBEsol": 9.17, "LDA": 8.65, "HSE06": 8.13}, "static_permittivity_11": {"r²SCAN+rVV10": 7.77, "r²SCAN": 7.85, "PBEsol": 8.69, "LDA": 8.19, "HSE06": 7.42}, "optical_permittivity_33": {"r²SCAN+rVV10": 3.83, "r²SCAN": 3.8, "PBEsol": 4.34, "LDA": 4.23, "HSE06": 3.45}, "optical_permittivity_11": {"r²SCAN+rVV10": 3.88, "r²SCAN": 3.85, "PBEsol": 4.45, "LDA": 4.32, "HSE06": 3.46}, "e33_C_per_m2": {"r²SCAN+rVV10": 1.43, "r²SCAN": 1.37, "PBEsol": 1.36, "LDA": 1.43, "HSE06": 1.29}, "e31_C_per_m2": {"r²SCAN+rVV10": -0.64, "r²SCAN": -0.61, "PBEsol": -0.61, "LDA": -0.65, "HSE06": -0.56}, "e15_C_per_m2": {"r²SCAN+rVV10": -0.5, "r²SCAN": -0.47, "PBEsol": -0.48, "LDA": -0.51, "HSE06": -0.43}, "d33_pm_per_V": {"r²SCAN+rVV10": 14.3, "r²SCAN": 13.2, "PBEsol": 13.6, "LDA": 13.6, "HSE06": 11.6}, "d31_pm_per_V": {"r²SCAN+rVV10": -6.6, "r²SCAN": -6.1, "PBEsol": -6.3, "LDA": -6.3, "HSE06": -5.3}, "d15_pm_per_V": {"r²SCAN+rVV10": -12.3, "r²SCAN": -11.3, "PBEsol": -12.3, "LDA": -12.6, "HSE06": -9.4}, "d33f_pm_per_V": {"r²SCAN+rVV10": 7.04, "r²SCAN": 6.78, "PBEsol": 6.96, "LDA": 6.73, "HSE06": 6.38}, "e31f_C_per_m2": {"r²SCAN+rVV10": -1.42, "r²SCAN": -1.33, "PBEsol": -1.33, "LDA": -1.42, "HSE06": -1.2}, "thickness_coupling_kt2_percent": {"r²SCAN+rVV10": 12.0, "r²SCAN": 11.1, "PBEsol": 10.4, "LDA": 11.2, "HSE06": 10.3}, "C33_GPa": {"r²SCAN+rVV10": 203, "r²SCAN": 202, "PBEsol": 195, "LDA": 213, "HSE06": 203}, "C11_GPa": {"r²SCAN+rVV10": 210, "r²SCAN": 209, "PBEsol": 201, "LDA": 218, "HSE06": 211}, "C12_GPa": {"r²SCAN+rVV10": 127, "r²SCAN": 122, "PBEsol": 118, "LDA": 132, "HSE06": 116}, "C13_GPa": {"r²SCAN+rVV10": 111, "r²SCAN": 107, "PBEsol": 103, "LDA": 115, "HSE06": 101}, "C44_GPa": {"r²SCAN+rVV10": 41, "r²SCAN": 42, "PBEsol": 39, "LDA": 40, "HSE06": 46}, "sound_speed_along_c_km_per_s": {"r²SCAN+rVV10": 6.76, "r²SCAN": 6.75, "PBEsol": 6.6, "LDA": 6.79, "HSE06": 6.75}, "gap_eV": {"r²SCAN+rVV10": 1.66, "r²SCAN": 1.7, "PBEsol": 1.14, "LDA": 1.24, "HSE06": 2.94}, "lattice_constants_A": {"r²SCAN+rVV10": [3.239, 5.158], "r²SCAN": [3.248, 5.173], "PBEsol": [3.245, 5.173], "LDA": [3.205, 5.112], "HSE06": [3.257, 5.184]}, "what_explains_them_in_r²SCAN+rVV10": {"c_over_a": 1.592, "mean_u": 0.383, "least_and_most_buckling_of_a_column_A": [0.6, 0.6], "volume_per_cation_site_A3": 23.43, "density_g_per_cm3": 5.04, "by_element": {"Mg": {"coordination": 4.0, "bond_A": 1.959, "bader_charge_e": 1.73, "born_charge_11_33_e": [1.8, 2.22], "shift_against_O_pm_per_MV_per_cm": 0.28, "shift_against_O_pm_per_percent_of_strain": 1.31}, "Zn": {"coordination": 4.0, "bond_A": 1.97, "bader_charge_e": 1.28, "born_charge_11_33_e": [2.08, 1.98], "shift_against_O_pm_per_MV_per_cm": 0.28, "shift_against_O_pm_per_percent_of_strain": 1.42}, "O": {"coordination": 4.0, "bond_A": 1.968, "bader_charge_e": -1.4, "born_charge_11_33_e": [-2.01, -2.04]}}, "effective_polar_frequency_11_33_per_cm": [427, 409], "ions'_part_of_the_permittivity_33": {"linear": 4.49, "between fields of ±1 MV/cm": 4.49}, "with_the_ions_clamped": {"e33_C_per_m2": -0.52, "C33_GPa": 298}, "ions'_part_of_e33_C_per_m2": {"linear": 1.94, "between strains of ±0.5%": 1.94}}}}, "changes": {"from": "ZnO with Mg on 25% of the cation sites, stress-free", "the wurtzite phase's static permittivity along c": {"r²SCAN+rVV10": -0.18, "r²SCAN": -0.19, "PBEsol": -0.22, "LDA": -0.16, "HSE06": -0.16, "methods_agree_on_the_sign": "yes"}, "the wurtzite phase's e33, in C/m²": {"r²SCAN+rVV10": 0.02, "r²SCAN": 0.02, "PBEsol": 0.02, "LDA": 0.03, "HSE06": 0.02, "methods_agree_on_the_sign": "yes"}, "the wurtzite phase's d33 with its plane clamped, in pm/V": {"r²SCAN+rVV10": 0.14, "r²SCAN": 0.15, "PBEsol": 0.17, "LDA": 0.2, "HSE06": 0.14, "methods_agree_on_the_sign": "yes"}, "the wurtzite phase's thickness coupling kt², in %": {"r²SCAN+rVV10": 0.6, "r²SCAN": 0.6, "PBEsol": 0.5, "LDA": 0.7, "HSE06": 0.6, "methods_agree_on_the_sign": "yes"}, "the wurtzite phase's C33, in GPa": {"r²SCAN+rVV10": -1, "r²SCAN": -1, "PBEsol": -2, "LDA": -2, "HSE06": -1, "methods_agree_on_the_sign": "too close to tell"}}, "r²SCAN+rVV10_structure_of_the_wurtzite_phase": {"cell_A": [[9.717, 0.0, 0.0], [0.0, 11.22, 0.0], [0.0, 0.0, 10.315]], "fractional_positions": {"Mg": "0.0000 0.0000 0.9979; 0.1667 0.2500 0.9979; 0.0000 0.5000 0.9979; 0.1667 0.7500 0.9979; 0.3333 0.0000 0.9979; 0.5000 0.2500 0.9979; 0.3333 0.5000 0.9979; 0.5000 0.7500 0.9979; 0.6667 0.0000 0.9979; 0.8333 0.2500 0.9979; 0.6667 0.5000 0.9979; 0.8333 0.7500 0.9979", "Zn": "0.0000 0.1667 0.2501; 0.1667 0.4167 0.2501; 0.0000 0.0000 0.5005; 0.1667 0.2500 0.5005; 0.0000 0.1667 0.7514; 0.1667 0.4167 0.7514; 0.0000 0.6667 0.2501; 0.1667 0.9167 0.2501; 0.0000 0.5000 0.5005; 0.1667 0.7500 0.5005; 0.0000 0.6667 0.7514; 0.1667 0.9167 0.7514; 0.3333 0.1667 0.2501; 0.5000 0.4167 0.2501; 0.3333 0.0000 0.5005; 0.5000 0.2500 0.5005; 0.3333 0.1667 0.7514; 0.5000 0.4167 0.7514; 0.3333 0.6667 0.2501; 0.5000 0.9167 0.2501; 0.3333 0.5000 0.5005; 0.5000 0.7500 0.5005; 0.3333 0.6667 0.7514; 0.5000 0.9167 0.7514; 0.6667 0.1667 0.2501; 0.8333 0.4167 0.2501; 0.6667 0.0000 0.5005; 0.8333 0.2500 0.5005; 0.6667 0.1667 0.7514; 0.8333 0.4167 0.7514; 0.6667 0.6667 0.2501; 0.8333 0.9167 0.2501; 0.6667 0.5000 0.5005; 0.8333 0.7500 0.5005; 0.6667 0.6667 0.7514; 0.8333 0.9167 0.7514", "O": "0.0000 0.0000 0.1894; 0.1667 0.2500 0.1894; 0.0000 0.1667 0.4417; 0.1667 0.4167 0.4417; 0.0000 0.0000 0.6923; 0.1667 0.2500 0.6923; 0.0000 0.1667 0.9427; 0.1667 0.4167 0.9427; 0.0000 0.5000 0.1894; 0.1667 0.7500 0.1894; 0.0000 0.6667 0.4417; 0.1667 0.9167 0.4417; 0.0000 0.5000 0.6923; 0.1667 0.7500 0.6923; 0.0000 0.6667 0.9427; 0.1667 0.9167 0.9427; 0.3333 0.0000 0.1894; 0.5000 0.2500 0.1894; 0.3333 0.1667 0.4417; 0.5000 0.4167 0.4417; 0.3333 0.0000 0.6923; 0.5000 0.2500 0.6923; 0.3333 0.1667 0.9427; 0.5000 0.4167 0.9427; 0.3333 0.5000 0.1894; 0.5000 0.7500 0.1894; 0.3333 0.6667 0.4417; 0.5000 0.9167 0.4417; 0.3333 0.5000 0.6923; 0.5000 0.7500 0.6923; 0.3333 0.6667 0.9427; 0.5000 0.9167 0.9427; 0.6667 0.0000 0.1894; 0.8333 0.2500 0.1894; 0.6667 0.1667 0.4417; 0.8333 0.4167 0.4417; 0.6667 0.0000 0.6923; 0.8333 0.2500 0.6923; 0.6667 0.1667 0.9427; 0.8333 0.4167 0.9427; 0.6667 0.5000 0.1894; 0.8333 0.7500 0.1894; 0.6667 0.6667 0.4417; 0.8333 0.9167 0.4417; 0.6667 0.5000 0.6923; 0.8333 0.7500 0.6923; 0.6667 0.6667 0.9427; 0.8333 0.9167 0.9427"}}, "run_times": ["one phase's search with PET-MAD, and its r²SCAN+rVV10 relaxations in our DFT code, 2 runs (96 atoms): 235 to 265 s each on 8 vCPUs (Intel Xeon).", "r²SCAN+rVV10 relaxations and responses to fields and strains, for 1 phase, in our DFT code (96 atoms): 2,902 s on 16 vCPUs (AMD EPYC 9R45).", "the phases relaxed again in r²SCAN, in our DFT code, with steps from PET-MAD (96 atoms): 79 s on 8 vCPUs (Intel Xeon).", "r²SCAN relaxations and responses to fields and strains, for 1 phase, in our DFT code (96 atoms): 4,883 s on 16 vCPUs (Intel Xeon).", "the phases relaxed again in PBEsol, in our DFT code, with steps from PET-MAD (96 atoms): 81 s on 8 vCPUs (Intel Xeon).", "PBEsol relaxations and responses to fields and strains, for 1 phase, in our DFT code (96 atoms): 2,350 s on 16 vCPUs (AMD EPYC).", "the phases relaxed again in LDA, in our DFT code, with steps from PET-MAD (96 atoms): 117 s on 8 vCPUs (Intel Xeon).", "LDA relaxations and responses to fields and strains, for 1 phase, in our DFT code (96 atoms): 2,983 s on 16 vCPUs (Intel Xeon).", "HSE06 relaxations and responses to fields and strains, for 1 phase, in our DFT code (96 atoms): 12,370 s on 16 vCPUs (Intel Xeon)."]}